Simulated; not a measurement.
{"formula": "CaMgSi", "space_group": "Pnma", "property": "point defect", "of": {"defect": "B on Si's site"}, "method": {"name": "r²SCAN supercell at one k-point, searched from several starting structures in PBEsol, corrected for its size, and set against HSE06's band edges", "program": "VASP 6.6.1, with our DFT code for the band edges and the permittivity, and pydefect 0.10.1 for the correction", "known_error": "Twenty-four acceptors' levels were 0.26 eV from measured ones on average, and mostly too deep; formation energies were 0.5 eV off for Schottky and Frenkel pairs, nearly all in halides, and a like calculation of neutral oxygen vacancies was 0.8 eV off."}, "notes": ["Only the nearest neighbours are listed, so longer bonds may be left out."], "caution": "Some of these results are doubtful; see the notes after them.", "structure": {"cell": {"a": 7.473, "b": 4.426, "c": 8.272}, "sites": [["Ca", "4c", 0.0189, 0.25, 0.1811], ["Mg", "4c", 0.1435, 0.25, 0.5639], ["Si", "4c", 0.271, 0.25, 0.8861]], "relaxed_in": "r²SCAN", "starting_structure": "a measured one from the Crystallography Open Database"}, "values": {"host_band_gap_eV": 0.29, "stable_charges": [0, -1], "further_charges_may_be_stable": true, "transition_levels": [{"charges": "0/-1", "above_valence_band_eV": null, "below_conduction_band_eV": null}], "formation_energy_with_fermi_level_at_valence_band_top_eV": {"0": null, "-1": 1.81}, "formation_energy_with_fermi_level_in_mid_gap_eV": 1.67, "growth_for_these_energies": {"favours_the_defect": "most", "chemical_potentials_from_elements_at_0_K_eV": {"B": -0.53, "Si": -1.21}, "in_equilibrium_with": ["solid CaMg₂ from the Materials Project", "solid CaB₄ from the Materials Project", "solid Ca₂Si from the Materials Project"]}}, "ground_state": {"method": "r²SCAN", "program": "our DFT code", "energy_above_hull_meV_per_atom": 0, "magnetic_order": "none"}, "notes_on_the_results": {"notes": ["Charges from +1 to −1 were calculated, in a supercell of 48 atoms whose images lie 11.1 Å apart. There, at one mean-value k-point, away from Γ, VASP relaxed six defect structures with PBEsol, and then, with r²SCAN, the best at each charge that the defect held. A relaxation stops, often at its first step in the second functional, once it is predicted to gain under 4 meV more in the first or 8 meV in the second, and that gain is counted. One that runs out of steps may have up to 50 meV left. The size correction (after Kumagai and Oba) uses a static permittivity of 24 to 28 by axis, from our DFT code's perturbation theory with r²SCAN. That functional gives this crystal a direct gap of only 0.18 eV, so the permittivity is a rough one, from a coarse k-mesh that avoids the points of high symmetry.", "Aligned by the mean electrostatic potential, HSE06's valence-band top lies 0.13 eV below r²SCAN's, and its conduction-band bottom 0.01 eV above r²SCAN's, whose gap is 0.16 eV with the supercell's settings. Unless it is said below, a deep level stays put while those edges move, so its depth changes by that edge's shift.", "The level (0/−1) isn't settled: at a charge of 0, not every starting structure settled in the search for a distortion that traps its hole. It isn't known whether the defect can turn positive.", "At a charge of −1, it has 4 Mg at 2.51 to 2.67 Å and 5 Ca at 2.96 to 3.21 Å, where Si had 4 Mg at 2.73 to 2.83 Å and 5 Ca at 3.08 to 3.20 Å.", "These further numbers aren't settled. With a calculated band mass of 0.32 free-electron masses, a hydrogen-like model would bind the hole at a charge of 0 by under 0.01 eV.", "These numbers aren't settled, and are only for information. With the Fermi level at the valence-band top, the formation energy came out at 1.81 eV or less at a charge of 0. A bound isn't a run's energy, but that of the next charge with a weakly bound carrier added.", "The remaining notes are on the crystal's structure and ground state.", "Learned potentials relaxed some other structures of this formula and put them higher, and DFT didn't calculate them, so one may still be lower.", "In r²SCAN, a gap as narrow as this crystal's is often half the real one, or less."]}, "run_times": {"this_property": ["Our DFT code, r²SCAN single point (12 atoms, 45 k-points): 5 s on 4 vCPUs (AMD EPYC).", "Our DFT code, HSE06 single point with band energies, 3 runs (12 atoms, 54 k-points): from 68 s (bands at 2 k-points) to 87 s (bands at 4 k-points) on 16 vCPUs (AMD EPYC), summing to 3.8 min.", "Our DFT code, r²SCAN single point with band energies (12 atoms, 72 k-points, bands at 4 k-points): 8 s on 4 vCPUs (AMD EPYC).", "Our DFT code, r²SCAN DFPT permittivity and Born charges with their ground state (12 atoms, 45 k-points): 84 s on 16 vCPUs (AMD EPYC).", "Our DFT code, r²SCAN DFPT Γ-point phonons with their ground state (12 atoms, 45 k-points): 5.2 min on 16 vCPUs (AMD EPYC).", "pydefect, finite-size charge corrections, 5 runs: 2 s each on 4 vCPUs (Intel Xeon), summing to 10 s.", "Its runs, timed or not, include those on the perfect crystal, and any on an element, but not those behind its hull of competing phases."]}}